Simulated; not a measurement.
{"formula": "Ba2NiSi3", "space_group": "P-62m", "property": "electron–phonon coupling and superconductivity", "method": {"name": "Harmonic phonons and their coupling to the electrons by linear response in r²SCAN, without spin–orbit coupling, and then the isotropic Eliashberg equations, with an assumed μ* of 0.13, the conventional value (arXiv:cond-mat/9604124), which we take at the phonons' root mean square energy", "program": "dft", "known_error": "In our tests on 39 superconductors it gave 0.3 to 5.5 times the measured transition temperature, and typically 1.3 times, on 20 its λ was typically 1.5 times the value inferred from experiment, and a few metals that hardly superconduct, or don't, got transitions of up to 12 K."}, "notes": ["The mesh of phonons stands for a supercell 11 Å wide. The electrons' smearing of 0.4 eV, with which the phonons were calculated, can hide a weak charge-density wave. For the sums over the Fermi surface, the phonons and their coupling were interpolated onto a much denser mesh.", "A transition temperature of zero means that none was found down to 0.1 K.", "Our own script gets the gap at 0 K, which is Δ and not 2Δ, from the isotropic transition by Mitrović's fit, the coherence length from that gap, and the penetration depth from λ and the plasma energy, as means over directions for a crystal without defects."], "caution": "Some of these results are doubtful; see the notes after them.", "values": {"electron_phonon_coupling_lambda": 0.38, "lambda_by_the_element_that_moves": {"Ba": 0.19, "Ni": 0.04, "Si": 0.15}, "three_lowest_branches_share_of_lambda_percent": 11, "most_strongly_coupled_share_of_the_zone_that_gives_half_of_lambda_percent": 41, "superconducting_temperature_K": 0.15, "superconducting_temperature_at_other_mu_star_K": {"0.10": 0.39, "0.16": 0}, "superconducting_temperature_anisotropic_K": 0.15, "superconducting_temperature_by_mcmillans_formula_K": 0.18, "superconducting_temperature_by_allen_and_dynes_formula_K": 0.18, "superconducting_gap_meV": 0.022, "london_penetration_depth_nm": 85, "coherence_length_nm": 2800, "sommerfeld_coefficient_with_phonon_enhancement_mJ_per_K2_per_mol_of_formula_units": 8.4, "states_of_both_spins_at_fermi_level_per_eV_per_atom": 0.43, "plasma_energy_eV": 2.7, "root_mean_square_fermi_speed_1e6_m_per_s": 0.4, "coupling_weighted_logarithmic_mean_phonon_energy_meV": 14, "coupling_weighted_root_mean_square_phonon_energy_meV": 22, "lambda_times_mean_square_phonon_energy_meV2": 190, "phonon_energy_below_which_half_of_lambda_lies_meV": 12, "highest_phonon_energy_meV": 60}, "structure": {"cell": {"a": 11.429, "c": 3.89}, "sites": [["Ba", "3f", 0.2874, 0, 0], ["Ba", "3f", 0.6178, 0, 0], ["Ni", "1a", 0, 0, 0], ["Ni", "2c", "1/3", "2/3", 0], ["Si", "3g", 0.8777, 0, 0.5], ["Si", "6k", 0.2207, 0.5381, 0.5]], "relaxed_in": "r²SCAN", "starting_structure": "a measured one from the Crystallography Open Database"}, "ground_state": {"method": "r²SCAN", "program": "dft", "energy_above_hull_meV_per_atom": 2, "magnetic_order": "none"}, "notes_on_the_results": {"notes": ["The anisotropic transition temperature is from equations that let the gap vary over the Fermi surface, and follow the density of states away from the Fermi level. At a quarter of that temperature, the middle 90% of the states at the Fermi level have gaps of 0.016 to 0.025 meV, a spread of 41% of their mean. With a transition under 1 K, that spread is unsure, and isn't among the values.", "With an eighth of the points on the mesh for the Fermi surface, λ comes out within 1%, and the transition within 0.1 K. The full mesh's density of states is within 3% of the converged one. The phonons' own mesh wasn't refined. The phonons were calculated directly at none of the wavevectors that would double the primitive cell, so an instability there could be missed."]}, "run_times": {"this_property": ["r²SCAN single point, 2 runs (18 atoms): 16 s (24 k-points) and 37 s (325 k-points) on 4 vCPUs (Intel Xeon 6975P-C).", "r²SCAN relaxation (18 atoms, 160 k-points, 2 steps): 14 s on 16 vCPUs (AMD EPYC).", "r²SCAN DFPT electron–phonon coupling with its ground state, Boltzmann resistivity and Eliashberg equations (18 atoms, 81 k-points, 3-point q-mesh, 1,536-point fine k- and q-mesh): 80 min on 60 vCPUs (Intel Xeon).", "Together these used 80 vCPU-hours."]}}